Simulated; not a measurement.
{"material": "amorphous Al₂₅Zn₉Te₆₆ oxide", "family": "optical oxide films and glasses", "design": {"base": "Te", "second": "Zn", "second_percent": 9, "third": "Al", "third_percent": 25, "fourth": null, "fourth_percent": 0}, "nominal_atomic_percent": {"Al": 8.98, "O": 64.09, "Te": 23.7, "Zn": 3.23}, "method": "One cell of this glass, which learned potentials quenched from the melt and DFT then relaxed. One cell's values scatter about the glass's. Springs kept the hot anions from pairing. So fast a quench leaves more disorder than a real glass has, and the composition may really crystallise or unmix. VASP then calculated the cells in r²SCAN+rVV10 at one k-point, without spin. A cell counts as relaxed if no force is over 0.15 eV/Å. A learned potential proposes how the ions follow a strain or a field, and directions in which it slides are pinned. That can leave one cell's modulus a fifth too high. The moduli are Voigt's averages, an upper bound. Neighbours are counted within 1.32 times the cation's usual distance to its three nearest anions, and their means are over the cations. The mean bond length averages each kind of bond's median. The formation energy is from the elements' crystals and molecules, whose runs had their own cutoff and k-meshes, with no correction. The electrons' responses are plain r²SCAN's. The spectrum is of independent electrons on a finer mesh, with the empty bands raised by HSE06's shift. Tauc's line is fitted where α is 30,000 to 200,000 per cm, and no gap is given where it ends well below the cells' lowest transitions. The index is at 633 nm, from ε∞ in a finite field, with that spectrum's dispersion.", "check_against_measurements": {"summary": "Against measurements on dense films and bulk glasses of oxides and oxynitrides, this method's mean error, and its root-mean-square error in a change, were: density 1% low and 5% (45 cases); Young's modulus 18% low and 21% (29 cases); index 1% high and 3% (34 cases); dielectric constant κ 3% low and 37% (76 cases); Tauc gap 13% low and 23% (31 cases, and 1 with no value). Over amorphous materials of all sorts, they were 1% high and 2% for 50 bond lengths, and 1% high and 13% for 53 coordination numbers. No formation energy or thermal conductivity was compared.", "properties": {"density": {"bar": "met", "least_change_taken_as_resolved": "12%"}, "Young's modulus": {"bar": "missed, with an error in a change of 21% (23% among films), against a bar of 11% and 64% for predicting no change", "least_change_taken_as_resolved": "26%"}, "refractive index": {"bar": "missed, with an error in a change of 4.1% among films, against a bar of 3.5% and 19% for predicting no change", "least_change_taken_as_resolved": "7%"}, "dielectric constant κ": {"bar": "missed, with an error in a change of 37% (45% among films), against a bar of 15% and 90% for predicting no change", "least_change_taken_as_resolved": "57%"}, "Tauc gap": {"bar": "missed, with an error in a change of 23%, against a bar of 9% and 39% for predicting no change", "least_change_taken_as_resolved": "26%"}, "mean bond length": {"bar": "missed, with an error in a change of 2.7% among films, against a bar of 2% and 22% for predicting no change", "least_change_taken_as_resolved": "4%"}, "mean coordination number": {"bar": "missed, with an error in a change of 13% (15% among films), against a bar of 10% and 69% for predicting no change", "least_change_taken_as_resolved": "17%"}}}, "atoms_in_the_cell": {"Al": 8, "O": 63, "Te": 24, "Zn": 3}, "density_g_per_cm3": 5.093, "youngs_modulus_gpa": 48.289, "mean_coordination": 4.229, "mean_bond_length_angstrom": 1.918, "formation_energy_ev_per_atom": -1.57, "static_dielectric_constant": 17.439, "refractive_index": 2.031, "tauc_gap_ev": 3.498, "bulk_modulus_gpa": 35.419, "shear_modulus_gpa": 18.97, "electronic_dielectric_constant": 3.923, "hse06_gap_between_levels_at_gamma_ev": 3.666, "failures": [], "structure_from_the_learned_potential": {"cubic_cell_side_angstrom": 11.164, "positions_angstrom": {"Al": [[5.242, 2.735, 1.403], [7.786, 9.264, 6.544], [8.499, 0.776, 5.921], [6.09, 1.562, 9.723], [10.065, 7.617, 7.769], [6.199, 10.199, 4.117], [10.32, 3.64, 7.552], [0.717, 10.1, 9.261]], "O": [[6.583, 10.458, 2.433], [10.026, 2.632, 1.436], [6.965, 7.619, 5.931], [3.095, 9.052, 1.645], [4.382, 8.958, 10.361], [3.186, 4.964, 9.194], [10.123, 0.295, 5.302], [6.358, 1.899, 2.63], [7.47, 10.04, 0.218], [7.133, 7.691, 10.627], [1.944, 10.296, 10.516], [10.524, 4.256, 5.856], [3.226, 8.846, 6.058], [3.343, 5.387, 4.153], [4.814, 5.958, 6.314], [7.481, 4.952, 5.282], [0.489, 8.983, 1.674], [9.569, 8.812, 6.192], [1.521, 11.118, 8.055], [6.779, 3.439, 0.604], [8.234, 10.945, 7.364], [9.131, 2.135, 7.216], [3.74, 1.776, 2.048], [0.92, 9.579, 5.197], [5.552, 7.505, 8.502], [5.95, 9.697, 7.036], [7.862, 1.83, 4.697], [0.517, 2.406, 7.574], [2.364, 7.803, 3.668], [0.334, 4.308, 3.328], [7.801, 1.238, 9.677], [9.05, 4.245, 8.831], [2.055, 7.343, 10.881], [5.051, 0.316, 9.002], [6.248, 6.138, 1.319], [1.433, 3.099, 0.183], [2.856, 2.752, 4.565], [0.151, 8.863, 8.23], [7.691, 10.248, 5.016], [3.272, 1.944, 7.268], [5.787, 1.134, 0.296], [8.78, 4.098, 3.075], [4.961, 8.933, 4.1], [10.111, 6.924, 9.463], [9.89, 6.541, 4.25], [5.205, 0.411, 4.582], [2.086, 4.813, 6.383], [10.315, 2.196, 10.013], [9.107, 6.296, 6.985], [8.224, 8.065, 2.18], [10.539, 10.345, 10.41], [3.597, 6.346, 1.596], [4.147, 3.754, 0.314], [6.097, 1.533, 6.717], [5.086, 4.08, 2.74], [0.276, 4.694, 8.545], [5.283, 3.032, 9.219], [9.584, 10.713, 1.806], [8.621, 5.435, 0.214], [8.16, 8.436, 8.186], [0.386, 6.87, 6.724], [2.803, 7.404, 8.376], [1.002, 1.793, 2.769]], "Te": [[6.609, 8.957, 9.181], [3.444, 3.192, 9.84], [6.688, 8.422, 1.233], [7.281, 5.998, 6.93], [0.389, 5.663, 5.128], [8.262, 5.779, 3.666], [9.347, 0.86, 8.685], [7.46, 0.588, 1.313], [6.849, 5.084, 10.926], [1.596, 1.245, 6.654], [3.751, 6.963, 9.928], [10.234, 5.146, 10.059], [2.497, 3.056, 2.702], [9.977, 9.232, 0.734], [3.541, 10.3, 0.25], [10.365, 2.812, 3.339], [1.823, 7.406, 1.7], [3.808, 4.395, 5.762], [6.024, 2.152, 4.55], [0.215, 1.708, 0.361], [4.841, 5.922, 2.953], [3.062, 9.46, 4.247], [10.271, 9.685, 4.644], [4.767, 0.245, 7.119]], "Zn": [[4.892, 7.903, 6.535], [1.5, 8.584, 6.902], [1.692, 5.809, 8.037]]}}, "structure_relaxed_by_dft": {"cubic_cell_side_angstrom": 11.348, "positions_angstrom": {"Al": [[5.369, 2.834, 1.539], [7.888, 9.461, 6.718], [8.767, 0.71, 6.037], [6.098, 1.598, 9.981], [10.249, 7.743, 7.816], [6.329, 10.438, 4.26], [10.56, 3.598, 7.54], [0.718, 10.235, 9.342]], "O": [[6.715, 10.669, 2.57], [10.311, 2.695, 1.494], [7.035, 7.851, 6.061], [2.878, 9.319, 1.468], [4.602, 8.959, 10.749], [3.142, 4.993, 9.49], [10.342, 0.18, 5.376], [6.516, 1.988, 2.783], [7.442, 10.277, 0.255], [7.221, 7.854, 10.81], [2.377, 10.1, 9.915], [10.553, 4.493, 5.954], [3.262, 8.967, 6.197], [3.422, 5.489, 4.15], [4.85, 6.158, 6.302], [7.562, 5.23, 5.193], [0.327, 8.91, 1.804], [9.683, 8.97, 6.342], [0.776, 0.411, 8.439], [6.862, 3.567, 0.704], [8.372, 11.153, 7.506], [9.512, 1.992, 7.428], [3.877, 1.876, 2.191], [0.882, 9.526, 5.289], [5.616, 7.65, 8.609], [6.057, 9.924, 7.216], [8.012, 1.858, 4.972], [0.635, 2.645, 6.847], [2.599, 8.024, 3.649], [0.388, 4.313, 3.49], [7.806, 1.469, 9.756], [9.242, 4.289, 8.722], [2.118, 7.365, 11.076], [5.126, 0.305, 9.231], [6.387, 6.26, 1.351], [1.398, 3.252, 0.153], [2.991, 2.853, 4.681], [0.164, 9.013, 8.281], [7.825, 10.439, 5.174], [3.171, 1.772, 7.686], [5.879, 1.213, 0.407], [9.048, 4.066, 3.244], [5.043, 9.207, 4.272], [10.378, 6.901, 9.426], [10.048, 6.635, 4.259], [5.384, 0.491, 4.743], [2.132, 5.073, 6.407], [10.444, 2.233, 10.188], [9.189, 6.512, 7.026], [8.4, 8.238, 2.113], [11.122, 10.458, 10.782], [3.748, 6.57, 1.628], [4.2, 3.828, 0.433], [6.07, 1.633, 6.965], [5.215, 4.226, 2.811], [0.34, 4.497, 8.666], [5.262, 3.065, 9.521], [9.733, 10.886, 1.729], [8.669, 5.474, 11.321], [8.24, 8.622, 8.355], [0.34, 6.927, 6.837], [2.785, 7.356, 8.507], [1.107, 1.844, 2.865]], "Te": [[6.664, 9.064, 9.338], [3.459, 3.236, 10.18], [6.82, 8.576, 1.236], [7.404, 6.173, 6.899], [0.338, 5.761, 5.202], [8.503, 5.802, 3.574], [9.354, 0.82, 8.954], [7.52, 0.566, 1.39], [6.852, 5.175, 11.143], [1.597, 1.114, 6.866], [3.733, 6.951, 10.064], [10.34, 5.122, 10.031], [2.604, 3.106, 2.838], [10.18, 9.387, 0.723], [3.526, 10.365, 11.331], [10.661, 2.789, 3.398], [1.936, 7.567, 1.724], [3.847, 4.595, 5.818], [6.2, 2.209, 4.7], [0.237, 1.822, 0.304], [4.947, 6.059, 2.999], [3.153, 9.636, 4.414], [10.436, 9.738, 4.767], [4.855, 0.276, 7.337]], "Zn": [[5.002, 8.091, 6.662], [1.551, 8.518, 7.008], [1.639, 5.757, 8.181]]}}, "run_times": ["melt and quench on the learned potential PET-MAD-S 1.6 (with VASP's single points, to correct its pressure), 6 runs (98 to 103 atoms): 4,804 to 7,958 s each on 4 vCPUs (AMD EPYC, Intel Xeon).", "r²SCAN+rVV10 relaxation in VASP, 6 runs (98 to 103 atoms): 884 to 2,756 s each on 16 vCPUs (AMD EPYC, Intel Xeon).", "r²SCAN response to a field in VASP, 4 runs (98 to 103 atoms): 716 to 1,842 s each on 16 vCPUs (AMD EPYC, Intel Xeon).", "r²SCAN+rVV10 force constants in VASP, 4 runs (98 to 103 atoms): 940 to 1,169 s each on 16 vCPUs (AMD EPYC, Intel Xeon).", "r²SCAN+rVV10 elastic constants in VASP, 6 runs (98 to 103 atoms): 1,829 to 2,573 s each on 16 vCPUs (AMD EPYC, Intel Xeon).", "HSE06 levels in VASP, 4 runs (98 to 103 atoms): 194 to 229 s each on 16 vCPUs (AMD EPYC).", "r²SCAN optical spectrum in VASP, 4 runs (98 to 103 atoms): 561 to 798 s each on 16 vCPUs (AMD EPYC, Intel Xeon)."]}